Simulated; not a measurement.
{"formula": "TiO2", "space_group": "Pbca", "property": "point defect", "of": {"defect": "Ta on Ti's site"}, "method": {"name": "r²SCAN supercell at one k-point, searched from several starting structures in PBEsol, relaxed in VASP, given its energies by single points in our DFT code, corrected for its size, and set against HSE06's band edges", "program": "VASP 6.6.1 for the supercells' structures, with our DFT code for their energies, our DFT code for the band edges and the permittivity, and pydefect 0.10.1 for the correction", "known_error": "Twenty donors' levels were 0.15 eV from measured ones on average, but the seven deeper than 0.1 eV were 0.4 off and the worst 1.4; formation energies were 0.5 eV off for Schottky and Frenkel pairs, nearly all in halides, and a like calculation of neutral oxygen vacancies was 0.8 eV off. All those tests but the oxygen vacancies' had VASP's energies for the supercells, and not our DFT code's. The cells weren't relaxed again in our DFT code, which would usually change the energies only slightly."}, "notes": ["Charges from +1 to −1 were calculated, in a supercell of 96 atoms whose images lie 10.7 Å apart. There, at one mean-value k-point, away from Γ, VASP relaxed eight defect structures with PBEsol, and then, with r²SCAN, the best at each charge that the defect held. A relaxation stops, often at its first step in the second functional, once it is predicted to gain under 4 meV more in the first or 8 meV in the second, and that gain is counted. One that runs out of steps may have up to 50 meV left. The size correction (after Kumagai and Oba) uses a static permittivity of 51 to 78 by axis.", "Only the nearest neighbours are listed, so longer bonds may be left out. In such a compound of Ti, HSE06's gap may be too wide as well as too narrow, and the levels' depths err with it. The edges' error also passes into the formation energies of charged states, and of those with a shallow or localised carrier.", "The remaining notes are on the crystal's structure and ground state.", "The gap in r²SCAN is typically 20 to 30% too narrow, by our tests."], "caution": "Some of these results are doubtful; see the notes after them.", "structure": {"cell": {"a": 5.135, "b": 9.189, "c": 5.454}, "sites": [["Ti", "8c", 0.1382, 0.129, 0.0944], ["O", "8c", 0.0353, 0.7302, 0.11], ["O", "8c", 0.1829, 0.5103, 0.3511]], "relaxed_in": "r²SCAN", "starting_structure": "a measured one from the Crystallography Open Database"}, "values": {"host_band_gap_eV": 3.87, "stable_charges": [1, 0], "further_charges_may_be_stable": true, "transition_levels": [{"charges": "+1/0", "above_valence_band_eV": null, "below_conduction_band_eV": null}], "formation_energy_with_fermi_level_at_valence_band_top_eV": {"+1": -3.36, "0": null}, "formation_energy_with_fermi_level_in_mid_gap_eV": -1.42, "growth_for_these_energies": {"favours_the_defect": "most", "chemical_potentials_from_elements_at_0_K_eV": {"Ta": -1.44, "Ti": -2.12}, "in_equilibrium_with": ["solid Ti₁₅TaO₃₂ (structure by analogy)"]}, "unpaired_electrons": {"+1": 0, "0": 1}}, "ground_state": {"method": "r²SCAN", "program": "our DFT code", "energy_above_hull_meV_per_atom": 0, "magnetic_order": "none"}, "notes_on_the_results": {"notes": ["Aligned by the mean electrostatic potential, HSE06's valence-band top lies 0.63 eV below r²SCAN's, and its conduction-band bottom 0.51 eV above r²SCAN's, whose gap is 2.72 eV with the supercell's settings. Unless it is said below, a deep level stays put while those edges move, so its depth changes by that edge's shift.", "The formation energies and levels are from single points in our DFT code with r²SCAN, at the same k-point, on the structures that VASP relaxed: the perfect cell's and the defect's at a charge of +1, and also as the trapped electron distorts it. The elements' energies are our DFT code's too, as the chemical potentials are. The structures, the spins and the orbitals that decide which states count are VASP's. So are r²SCAN's own gap and band edges above.", "It isn't known whether the defect can turn negative.", "At a charge of +1, it has 6 O at 1.91 to 2.03 Å, where Ti had 6 O at 1.86 to 2.06 Å. At a charge of 0 the defect has the localised electron. 35% of its orbital is on one Ti, with 16% in all on two more Ti nearby. The first Ti's 6 bonds to O, of 1.86 to 2.05 Å, change by between −0.02 and +0.08 Å.", "Lower forms of this crystal don't count as competing phases. So where a listed phase is only such a form with defects in it, as judged by its atoms' distances to their neighbours, its energy is raised by this crystal's height above that form. That raises solid Ti₁₅TaO₃₂ by 5 meV per atom, and it then stands for this crystal with as many defects.", "Where Ta has a partly filled d or f shell, its levels are less sure, since r²SCAN misplaces such a shell. At a charge of −1 the extra electrons spread widely from each of the search's usual starting structures that settled in PBEsol, whose conduction band lies too low. So four distorted starting structures were relaxed again at a k-point where that band lies 0.29 eV higher. None gave a settled structure with those electrons localised in the gap. A DX centre isn't ruled out.", "These further numbers aren't settled. The distortion that traps the electron costs 0.54 eV, so that its light would peak at 3.30 eV.", "At a charge of 0 the electron is loosely trapped. In our tests such ones came out up to 1.1 eV deeper than in HSE06, so that charge's energy and levels aren't settled.", "These numbers aren't settled, and are only for information. With the Fermi level at the valence-band top, the formation energy came out at 0.48 eV at a charge of 0. A localised carrier's energy is from an orbital of the distorted cell without it, and moves with its band edge from r²SCAN to HSE06. Counted from the valence-band top, the runs put the level (+1/0) at 3.84 eV.", "O₂ is taken as no richer than at 1000 K and 1 bar, and all else is at 0 K. With the Fermi level less than 3.36 eV above the valence-band top its energy is below zero, so it would form until it had pushed the Fermi level back.", "Another form of this crystal is 5 meV per atom lower, so this one may be unstable to a distortion that this supercell can't hold."]}, "run_times": {"this_property": ["Our DFT code, r²SCAN single point, 4 runs: from 10 s (24 atoms, 36 k-points) to 54 s (96 atoms, 1 k-point, charged cell) on 4 vCPUs, summing to 2.4 min.", "Our DFT code, HSE06 single point with band energies (24 atoms, 54 k-points, bands at 1 k-point): 77 s on 16 vCPUs (AMD EPYC).", "Our DFT code, r²SCAN single point with band energies, 2 runs (24 atoms, 72 k-points): 15 s (bands at 4 k-points) and 37 s (bands at 14 k-points) on 4 vCPUs.", "Our DFT code, r²SCAN DFPT Γ-point phonons, permittivity and Born charges with their ground state (24 atoms, 72 k-points, further k-points of its own for the field's response): 79 s on 16 vCPUs (AMD EPYC).", "pydefect, finite-size charge corrections, 15 runs: 2 to 4 s each on 4 vCPUs, summing to 40 s.", "Its runs, timed or not, include those on the perfect crystal, and any on an element, but not those behind its hull of competing phases."]}}